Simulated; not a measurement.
{"formula": "SrLaNi4Si2", "space_group": "P-6m2", "property": "plasma frequency and Fermi velocity", "method": {"name": "r²SCAN", "program": "The DFT code and BoltzTraP2 26.3.1", "known_error": "In our tests on 28 metals, its plasma frequencies missed the measured ones by 13% in the median and were mostly too high, most of all in the magnets Fe and FeSn, at 1.7 and 2.6 times the measured."}, "notes": ["BoltzTraP2 interpolated the bands from 120 irreducible k-points. The sums over the Fermi surface are at 300 K, without spin–orbit coupling. The plasma frequency is Drude's, unscreened. All electrons are taken to have one mean free path λ, which isn't calculated. Correlations that make electrons heavier are left out."], "values": {"plasma_frequency_eV": 5.17, "rms_fermi_velocity_1e5_m_per_s": 5.64, "resistivity_times_mean_free_path_1e-16_ohm_m2": 11.1, "lowest_plasma_frequency_eV": 2.03, "highest_plasma_frequency_eV": 6.17, "resistivity_times_mean_free_path_along_best_axis_1e-16_ohm_m2": 7.92, "resistivity_times_mean_free_path_along_worst_axis_1e-16_ohm_m2": 55.1}, "structure": {"cell": {"a": 4.013, "c": 10.254}, "sites": [["Sr", "1a", 0, 0, 0], ["La", "1d", "1/3", "2/3", 0.5], ["Ni", "2g", 0, 0, 0.2947], ["Ni", "2h", "1/3", "2/3", 0.2191], ["Si", "2i", "2/3", "1/3", 0.2549]], "relaxed_in": "r²SCAN", "starting_structure": "a calculated one from the Open Quantum Materials Database"}, "ground_state": {"method": "r²SCAN", "program": "dft", "energy_above_hull_meV_per_atom": 15, "magnetic_order": "none"}, "notes_on_the_results": {"notes": ["The plasma frequency is 6.17 eV in the ab plane and 2.03 along c, with a root mean square of 5.17. On their own k-mesh, these sums have 0.58 states per eV and atom at the Fermi level.", "The resistivity times λ is 7.92 × 10⁻¹⁶ Ω m² in the ab plane and 55.1 along c, with a harmonic mean of 11.1."]}, "run_times": {"this_property": ["r²SCAN single point with band energies, 2 runs (8 atoms, 400 k-points): 22 s (bands at 57 k-points) and 34 s (bands at 120 k-points) on 4 vCPUs (AMD EPYC).", "r²SCAN single point with band energies (8 atoms, 400 k-points, bands at 320 k-points): 19 s on 16 vCPUs (AMD EPYC).", "BoltzTraP2, band interpolation and Boltzmann transport, 2 runs (8 atoms, 5 bands): 6 s (57 irreducible k-points) and 6 s (120 irreducible k-points) on 4 vCPUs (AMD EPYC).", "Together these used 9.6 vCPU-minutes."]}}